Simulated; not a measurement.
{"molecule": "Ti(GeH3)(NMe2)3", "what": "How tris(dimethylamido)(germyl)titanium ionises, takes up an electron and breaks into ions, in the gas", "formula": "C6H21GeN3Ti", "ligands": {"GeH3": "germyl", "NMe2": "dimethylamido"}, "about": "Each species is calculated as one molecule in vacuum, in its lowest form found. Molecules are chosen to fill series, and some have never been made.", "series": ["The ions of M(GeH3)(NMe2)3, in the gas", "The ions of Ti(NMe2)3X, in the gas", "Ions by the loss of GeH3 from M(GeH3)(NMe2)3, in the gas", "Ions by the loss of X from Ti(NMe2)3X, in the gas", "Ions by the loss of NMe2 from M(GeH3)(NMe2)3, in the gas", "Ions by the loss of NMe2 from Ti(NMe2)3X, in the gas"], "method": {"program": "PySCF 2.15.1, with density fitting. Our own code converges most of its orbitals, by direct minimisation, moves the atoms, and does some of its sums in a faster order.", "structures": "Relaxed in ωB97X-D3(BJ) and def2-TZVP (def2-SVP on C and H past 12 atoms), with core potentials beyond Kr, and with diffuse s and p functions for an anion. Differences of its forces gave the harmonic vibrations. Hirshfeld's charges and spins rest on spherical, spin-restricted Hartree–Fock atoms in their ground configurations, with fractional fillings.", "search": "A neutral's shapes, conformers and spins were searched with the learned potential OrbMol-v2, and then with DFT. Each ion was relaxed in its likely spins, first in def2-SVP, from the neutral's structure, from forms that the potential proposed and, with up to 8 atoms, from stretched and bent ones. NMe2⁺ also started with a hydrogen moved on to the radical's N, O or S. An ion is given in the lowest form that any start reached, even if its bonds changed. Other isomers weren't searched for, and may lie lower.", "energies": "Differences of single points on those structures, with all electrons and scalar relativity (X2C), in x2c-TZVPPall with diffuse s, p and d functions (on H, x2c-TZVPall with a diffuse s). Each electronic state is the lowest found in ωB97X-D3(BJ), and the other methods start from it. Open shells are unrestricted, and so is a singlet where that was found to lower it. The main method is ωB97M-V, whose VV10 term is added after convergence, and B2GP-PLYP is a double hybrid. Each species has the spin that is lowest in ωB97M-V, unless all three other functionals put another lower. PBE0, and r²SCAN more so, tend to spread a hole or an extra electron too widely, which makes such ions too stable. An anion counts only if it holds its electron, in ωB97M-V and at its own structure, since the energy of one that doesn't depends on the basis.", "shared_terms": "Every method's value includes the same spin–orbit shift, from two-component X2C with Boettger's screening, in a split-valence basis, with 30% exact and 70% non-collinear Slater exchange, whose spin part is scaled where a transition metal's spin would otherwise change. In tests that scaling itself lowered a state by up to 0.14 eV (2% of an ionisation energy), and which states had it isn't recorded. The shift can also miss much of a degenerate level's lowering, which matters most in small radicals of heavy metals. Adiabatic values and thresholds are for 0 K, with the same unscaled zero-point energies. Vertical ones have none. An affinity is positive where the anion lies below the neutral.", "neutrals_whose_search_was_refined_in_PBE0-D3(BJ)_in_dft": ["Ti(GeH3)(NMe2)3", "Ti(NMe2)3", "GeH3", "NMe2"]}, "checks_against_measurements": ["On 24 measured vertical ionisation energies of transition metals' compounds (d⁰ and d¹⁰ halides and oxides, metallocenes and two carbonyls), ωB97M-V is off by a mean of 0.22 eV (2.3%), which passes the limit of 5% that was set beforehand, as do its trends. It had no case like this one, so this counts as unchecked.", "On 23 measured adiabatic ionisation energies of transition metals' compounds (small oxides, carbonyls, Cp compounds and three monofluorides), ωB97M-V is off by a mean of 0.22 eV (2.9%), which passes the limit of 5% that was set beforehand, as do its trends. It had no case like this one, so this counts as unchecked.", "On 36 measured adiabatic electron affinities of transition metals' compounds (mostly oxides and carbonyls, with only two halides), ωB97M-V is off by a mean of 0.20 eV (9.8%), which passes the limit of 12% that was set beforehand, as do its trends. It had no case like this one, so this counts as unchecked.", "On 14 measured vertical detachment energies (two thirds of them of metal halides' closed-shell anions), ωB97M-V is off by a mean of 0.13 eV (2.7%), but that is too few to judge. It gave no value for 1 more. Its mean signed error is -2.0%, and its largest is 0.22 eV. Its differences between related molecules are 17% off, and 5 of the 5 that are clearly not zero have the right sign. The other methods' mean errors are PBE0-D3(BJ) 11.1% on 14, r²SCAN-D4 15.0% on 14, B2GP-PLYP-D3(BJ) 5.4% on 14, CCSD(T) 1.2% on 14.", "On 16 measured thresholds of dissociative ionisation (of halomethanes, three hydrides and three carbonyls), ωB97M-V is off by a mean of 0.25 eV (2.1%), which passes the limit of 3% that was set beforehand, as do its trends. It had no case like this one, so this counts as unchecked.", "Vertical affinities and the other thresholds have no check of their own."], "check_of_the_search": "120 of these molecules, of up to 25 atoms, were drawn at random and calculated again from other starts, with twice the search. Of 63 main-group ones, 59 kept their ionisation energies and adiabatic affinity within 0.05 eV (about 0.5% of an ionisation energy), and in 1 a value changed by over 0.2 eV or only one search found the ion. Of 57 with a transition metal, 54 kept their ionisation energies and adiabatic affinity within 0.05 eV (about 0.5% of an ionisation energy), and in none a value changed by over 0.2 eV or only one search found the ion.", "check_in_a_second_code": "Psi4 1.11 repeated ωB97M-V's single points for 56 small molecules drawn at random, from its own first guess and with no search for the electronic state. Of 99 adiabatic ionisation energies and affinities, 88 agree within 0.02 eV (about 0.2% of an ionisation energy, or 1% of an affinity), and 9 differ by over 0.1 eV. In 8 of those Psi4's total energies are the higher, as they would be if it stopped in a higher state. The median difference is 0.3 meV. ", "doubts": ["For 53 smaller compounds of Ti(IV), ωB97M-V's adiabatic affinities were a median 0.24 eV (14%) above CCSD(T)'s, its covalent bond energies 0.31 eV (8%) below, and its thresholds of attachment 0.37 eV (15%) below. The double hybrid's medians were within about 0.1 eV.", "Some of these results are doubtful; see the notes after them."], "ionisation": {"vertical_ionisation_energy": {"eV": {"ωB97M-V": 7.99, "PBE0-D3(BJ)": 7.78, "r²SCAN-D4": 7.58, "B2GP-PLYP-D3(BJ)": 7.8}, "agreement": "They agree on its sign, and span 0.41 eV (5% of ωB97M-V's).", "of_which_eV": {"spin–orbit": 0.0}}, "adiabatic_ionisation_energy": {"eV": {"ωB97M-V": 7.33, "PBE0-D3(BJ)": 7.14, "r²SCAN-D4": 7.06, "B2GP-PLYP-D3(BJ)": 7.19}, "agreement": "They agree on its sign, and span 0.27 eV (4% of ωB97M-V's).", "of_which_eV": {"zero-point": 0.08, "spin–orbit": 0.0}}, "the_ion's_relaxation_from_the_neutral's_structure_in_ωB97M-V_eV": -0.73, "the_orbital_that_is_emptied_in_ωB97M-V": {"percent_on": {"Ge 4p": 52, "Ti 3d": 22, "H 1s": 11, "Ti 4s": 5, "Ge 4s": 5, "beyond the free atoms' filled and partly filled shells": 5}, "rms_radius_Å": 1.7, "without_that_electron_it_is_a": "doublet"}}, "attachment": {"vertical_electron_affinity": {"eV": {"ωB97M-V": 0.0, "PBE0-D3(BJ)": -0.13, "r²SCAN-D4": -0.06, "B2GP-PLYP-D3(BJ)": -0.46}, "agreement": "They leave its sign open, as one is within 0.05 eV of zero, and span 0.46 eV.", "of_which_eV": {"spin–orbit": 0.0}}, "adiabatic_electron_affinity": {"eV": {"ωB97M-V": 1.02, "PBE0-D3(BJ)": 0.87, "r²SCAN-D4": 0.64, "B2GP-PLYP-D3(BJ)": 0.55}, "agreement": "They agree on its sign, and span 0.47 eV (46% of ωB97M-V's).", "of_which_eV": {"zero-point": 0.16, "spin–orbit": 0.0}}, "anion's_vertical_detachment_energy": {"eV": {"ωB97M-V": 1.65, "PBE0-D3(BJ)": 1.44, "r²SCAN-D4": 1.16, "B2GP-PLYP-D3(BJ)": 1.15}, "agreement": "They agree on its sign, and span 0.50 eV (30% of ωB97M-V's).", "of_which_eV": {"spin–orbit": 0.0}}, "the_ion's_relaxation_from_the_neutral's_structure_in_ωB97M-V_eV": -0.86, "the_extra_electron's_orbital_in_the_relaxed_anion_in_ωB97M-V": {"percent_on": {"Ti 3d": 93}, "rms_radius_Å": 1.2, "without_that_electron_it_is_a": "singlet"}}, "breaking": {"a_threshold_is": "The least energy that an electron has to bring, for two parts at rest in their lowest forms. An ion can appear later than that, since no barrier or rate of breaking is calculated, and attachment happens only at the molecule's resonances, which aren't calculated either. A negative threshold means that the step gives out energy. To break a bond into neutrals or an ion pair, an electron usually has to excite the molecule first, which can take several eV more than the energy given. Only the breaks that are listed were calculated, and another, such as one within a ligand or the loss of H2 or HX, may need less.", "breaks": [{"parts": [{"species": "Ti(NMe2)3", "name": "tris(dimethylamido)titanium", "spins": {"Ti(NMe2)3": "doublet", "Ti(NMe2)3⁺": "singlet", "Ti(NMe2)3⁻": "triplet"}, "in_ωB97M-V_eV": {"adiabatic ionisation energy": 5.76, "adiabatic electron affinity": 0.04}}, {"species": "GeH3", "name": "germyl radical", "spins": {"GeH3": "doublet", "GeH3⁺": "singlet", "GeH3⁻": "singlet"}, "in_ωB97M-V_eV": {"adiabatic ionisation energy": 7.9, "adiabatic electron affinity": 1.63}}], "thresholds": [{"bond dissociation energy at 0 K": "Ti(GeH3)(NMe2)3 → Ti(NMe2)3 + GeH3", "eV": {"ωB97M-V": 2.37, "PBE0-D3(BJ)": 2.46, "r²SCAN-D4": 2.55, "B2GP-PLYP-D3(BJ)": 2.84}, "agreement": "They agree on its sign, and span 0.47 eV (20% of ωB97M-V's).", "of_which_eV": {"zero-point": -0.12, "spin–orbit": 0.0}}, {"dissociative ionisation": "e⁻ + Ti(GeH3)(NMe2)3 → Ti(NMe2)3⁺ + GeH3 + 2 e⁻", "eV": {"ωB97M-V": 8.12, "PBE0-D3(BJ)": 8.07, "r²SCAN-D4": 7.95, "B2GP-PLYP-D3(BJ)": 8.14}, "agreement": "They agree on its sign, and span 0.19 eV (2% of ωB97M-V's).", "of_which_eV": {"zero-point": -0.04, "spin–orbit": 0.0}, "dissociation_energy_of_Ti(GeH3)(NMe2)3⁺_into_these_in_ωB97M-V_eV": 0.79}, {"dissociative ionisation": "e⁻ + Ti(GeH3)(NMe2)3 → Ti(NMe2)3 + GeH3⁺ + 2 e⁻", "eV": {"ωB97M-V": 10.26, "PBE0-D3(BJ)": 10.47, "r²SCAN-D4": 10.7, "B2GP-PLYP-D3(BJ)": 10.74}, "agreement": "They agree on its sign, and span 0.48 eV (5% of ωB97M-V's).", "of_which_eV": {"zero-point": -0.09, "spin–orbit": 0.0}, "dissociation_energy_of_Ti(GeH3)(NMe2)3⁺_into_these_in_ωB97M-V_eV": 2.93}, {"dissociative attachment": "e⁻ + Ti(GeH3)(NMe2)3 → Ti(NMe2)3⁻ + GeH3", "eV": {"ωB97M-V": 2.33, "PBE0-D3(BJ)": 2.38, "r²SCAN-D4": 2.54, "B2GP-PLYP-D3(BJ)": 2.88}, "agreement": "They agree on its sign, and span 0.55 eV (24% of ωB97M-V's).", "of_which_eV": {"zero-point": -0.25, "spin–orbit": 0.0}, "dissociation_energy_of_Ti(GeH3)(NMe2)3⁻_into_these_in_ωB97M-V_eV": 3.35}, {"dissociative attachment": "e⁻ + Ti(GeH3)(NMe2)3 → Ti(NMe2)3 + GeH3⁻", "eV": {"ωB97M-V": 0.73, "PBE0-D3(BJ)": 0.89, "r²SCAN-D4": 0.97, "B2GP-PLYP-D3(BJ)": 1.31}, "agreement": "They agree on its sign, and span 0.58 eV (79% of ωB97M-V's).", "of_which_eV": {"zero-point": -0.17, "spin–orbit": 0.0}, "dissociation_energy_of_Ti(GeH3)(NMe2)3⁻_into_these_in_ωB97M-V_eV": 1.75}, {"ion pair": "e⁻ + Ti(GeH3)(NMe2)3 → Ti(NMe2)3⁺ + GeH3⁻ + e⁻", "eV": {"ωB97M-V": 6.49, "PBE0-D3(BJ)": 6.49, "r²SCAN-D4": 6.37, "B2GP-PLYP-D3(BJ)": 6.61}, "agreement": "They agree on its sign, and span 0.24 eV (4% of ωB97M-V's).", "of_which_eV": {"zero-point": -0.09, "spin–orbit": 0.0}}]}, {"parts": [{"species": "Ti(GeH3)(NMe2)2", "name": "bis(dimethylamido)(germyl)titanium", "spins": {"Ti(GeH3)(NMe2)2": "doublet", "Ti(GeH3)(NMe2)2⁺": "singlet", "Ti(GeH3)(NMe2)2⁻": "triplet"}, "in_ωB97M-V_eV": {"adiabatic ionisation energy": 6.47, "adiabatic electron affinity": 0.94}}, {"species": "NMe2", "name": "dimethylaminyl radical", "spins": {"NMe2": "doublet", "NMe2⁺": "singlet", "NMe2⁻": "singlet"}, "in_ωB97M-V_eV": {"adiabatic ionisation energy, to NMe2⁺ (rearranged)": 5.76, "adiabatic electron affinity": 0.47}, "notes": ["NMe2⁺ has 1 stretched or broken C–H bond (1.97 Å) and 1 new N–H contact at a bonding distance (1.02 Å).", "In the search's def2-SVP, the lowest form with the neutral's bonds is a triplet 3.2 eV higher, which may not be a minimum."]}], "thresholds": [{"bond dissociation energy at 0 K": "Ti(GeH3)(NMe2)3 → Ti(GeH3)(NMe2)2 + NMe2", "eV": {"ωB97M-V": 3.45, "PBE0-D3(BJ)": 3.45, "r²SCAN-D4": 3.56, "B2GP-PLYP-D3(BJ)": 3.9}, "agreement": "They agree on its sign, and span 0.45 eV (13% of ωB97M-V's).", "of_which_eV": {"zero-point": -0.17, "spin–orbit": 0.0}}, {"dissociative ionisation": "e⁻ + Ti(GeH3)(NMe2)3 → Ti(GeH3)(NMe2)2⁺ + NMe2 + 2 e⁻", "eV": {"ωB97M-V": 9.92, "PBE0-D3(BJ)": 9.8, "r²SCAN-D4": 9.76, "B2GP-PLYP-D3(BJ)": 9.95}, "agreement": "They agree on its sign, and span 0.19 eV (2% of ωB97M-V's).", "of_which_eV": {"zero-point": -0.12, "spin–orbit": 0.0}, "dissociation_energy_of_Ti(GeH3)(NMe2)3⁺_into_these_in_ωB97M-V_eV": 2.59}, {"dissociative ionisation": "e⁻ + Ti(GeH3)(NMe2)3 → Ti(GeH3)(NMe2)2 + NMe2⁺ (rearranged) + 2 e⁻", "eV": {"ωB97M-V": 9.21, "PBE0-D3(BJ)": 9.34, "r²SCAN-D4": 9.55, "B2GP-PLYP-D3(BJ)": 9.63}, "agreement": "They agree on its sign, and span 0.42 eV (5% of ωB97M-V's).", "of_which_eV": {"zero-point": -0.02, "spin–orbit": 0.0}, "dissociation_energy_of_Ti(GeH3)(NMe2)3⁺_into_these_in_ωB97M-V_eV": 1.87}, {"dissociative attachment": "e⁻ + Ti(GeH3)(NMe2)3 → Ti(GeH3)(NMe2)2⁻ + NMe2", "eV": {"ωB97M-V": 2.51, "PBE0-D3(BJ)": 2.56, "r²SCAN-D4": 2.72, "B2GP-PLYP-D3(BJ)": 3.16}, "agreement": "They agree on its sign, and span 0.65 eV (26% of ωB97M-V's).", "of_which_eV": {"zero-point": -0.28, "spin–orbit": 0.0}, "dissociation_energy_of_Ti(GeH3)(NMe2)3⁻_into_these_in_ωB97M-V_eV": 3.53}, {"dissociative attachment": "e⁻ + Ti(GeH3)(NMe2)3 → Ti(GeH3)(NMe2)2 + NMe2⁻", "eV": {"ωB97M-V": 2.98, "PBE0-D3(BJ)": 3.05, "r²SCAN-D4": 3.16, "B2GP-PLYP-D3(BJ)": 3.44}, "agreement": "They agree on its sign, and span 0.46 eV (15% of ωB97M-V's).", "of_which_eV": {"zero-point": -0.25, "spin–orbit": 0.0}, "dissociation_energy_of_Ti(GeH3)(NMe2)3⁻_into_these_in_ωB97M-V_eV": 4.0}, {"ion pair": "e⁻ + Ti(GeH3)(NMe2)3 → Ti(GeH3)(NMe2)2⁻ + NMe2⁺ (rearranged) + e⁻", "eV": {"ωB97M-V": 8.27, "PBE0-D3(BJ)": 8.45, "r²SCAN-D4": 8.71, "B2GP-PLYP-D3(BJ)": 8.89}, "agreement": "They agree on its sign, and span 0.62 eV (7% of ωB97M-V's).", "of_which_eV": {"zero-point": -0.13, "spin–orbit": 0.0}}]}], "notes": ["In ωB97M-V the lowest dissociative ionisation here is e⁻ + Ti(GeH3)(NMe2)3 → Ti(NMe2)3⁺ + GeH3 + 2 e⁻, at 8.12 eV. It's the lowest in the other methods too.", "In ωB97M-V the lowest dissociative attachment here is e⁻ + Ti(GeH3)(NMe2)3 → Ti(NMe2)3 + GeH3⁻, at 0.73 eV. It's the lowest in the other methods too."]}, "structures": [{"species": "Ti(GeH3)(NMe2)3", "spin": "singlet", "in_ωB97X-D3(BJ)": {"parts": [{"part": "Ti", "count": 1, "Hirshfeld_charge_e": 0.41}, {"part": "GeH3", "count": 1, "distances_Å": {"Ti–Ge": 2.596}, "Hirshfeld_charge_e": -0.23}, {"part": "NMe2", "count": 3, "distances_Å": {"Ti–N": 1.871}, "Hirshfeld_charge_e": -0.06}], "angles_degrees": {"Ge–Ti–N": [105], "N–Ti–N": [114]}, "zero_point_energy_eV": 7.363, "atoms_Å": "Ti 0.000 0.000 0.000; Ge -1.539 -1.652 1.280; H -2.641 -2.318 0.411; H -0.800 -2.854 1.932; H -2.328 -1.016 2.459; C 1.707 -1.387 -2.103; N 0.454 -0.888 -1.583; C -0.696 -1.193 -2.419; H 1.694 -2.489 -2.206; H 2.535 -1.111 -1.435; H 1.922 -0.960 -3.101; H -1.624 -0.821 -1.951; H -0.820 -2.283 -2.555; H -0.608 -0.726 -3.419; C 2.213 -0.921 1.420; N 1.457 0.289 1.137; C 1.937 1.458 1.839; H 1.776 -1.784 0.888; H 2.194 -1.166 2.498; H 3.269 -0.825 1.104; H 1.886 1.322 2.937; H 1.335 2.339 1.572; H 2.989 1.676 1.578; C -1.472 2.160 0.963; N -1.047 1.526 -0.275; C -1.569 2.156 -1.466; H -1.076 1.612 1.835; H -2.574 2.161 1.059; H -1.118 3.206 1.028; H -1.251 3.214 -1.530; H -1.199 1.641 -2.365; H -2.675 2.138 -1.485"}}, {"species": "Ti(GeH3)(NMe2)3⁺", "spin": "doublet", "⟨S²⟩_in_ωB97M-V": 0.76, "starts_relaxed": {"by the learned potential": 32, "by DFT": 2}, "in_ωB97X-D3(BJ)": {"parts": [{"part": "Ti", "count": 1, "Hirshfeld_charge_e": 0.51, "Hirshfeld_spin": 0.33}, {"part": "GeH3", "count": 1, "distances_Å": {"Ti–Ge": 2.577}, "Hirshfeld_charge_e": 0.18, "Hirshfeld_spin": 0.25}, {"part": "NMe2", "count": 3, "distances_Å": {"Ti–N": 1.872}, "Hirshfeld_charge_e": 0.11, "Hirshfeld_spin": 0.14}], "angles_degrees": {"Ge–Ti–N": [80, 81], "N–Ti–N": [117]}, "zero_point_energy_eV": 7.438, "atoms_Å": "Ti 0.000 0.000 0.000; Ge -1.387 -1.483 1.587; H -2.824 -1.491 1.053; H -0.753 -2.879 1.554; H -1.295 -0.845 2.979; C 0.719 -2.239 -1.396; N -0.452 -1.394 -1.164; C -1.660 -1.928 -1.769; H 0.603 -3.231 -0.925; H 1.634 -1.769 -0.992; H 0.878 -2.379 -2.478; H -2.521 -1.279 -1.564; H -1.883 -2.932 -1.366; H -1.536 -2.019 -2.861; C 2.027 -1.504 1.791; N 1.306 -0.347 1.290; C 1.533 0.856 2.091; H 1.817 -2.391 1.180; H 1.726 -1.724 2.831; H 3.114 -1.317 1.783; H 1.158 0.732 3.123; H 1.029 1.731 1.645; H 2.609 1.089 2.133; C -2.283 1.360 -0.658; N -1.357 1.202 0.462; C -1.795 1.896 1.661; H -1.882 0.890 -1.574; H -2.432 2.429 -0.881; H -3.266 0.905 -0.440; H -2.784 1.523 1.983; H -1.087 1.742 2.484; H -1.886 2.979 1.468"}}, {"species": "Ti(GeH3)(NMe2)3⁻", "spin": "doublet", "⟨S²⟩_in_ωB97M-V": 0.75, "starts_relaxed": {"by the learned potential": 32, "by DFT": 3}, "in_ωB97X-D3(BJ)": {"parts": [{"part": "Ti", "count": 1, "Hirshfeld_charge_e": 0.35, "Hirshfeld_spin": 0.89}, {"part": "GeH3", "count": 1, "distances_Å": {"Ti–Ge": 2.68}, "Hirshfeld_charge_e": -0.43, "Hirshfeld_spin": 0.03}, {"part": "NMe2", "count": 1, "distances_Å": {"Ti–N": 1.955}, "Hirshfeld_charge_e": -0.28, "Hirshfeld_spin": 0.02}, {"part": "NMe2", "count": 2, "distances_Å": {"Ti–N": 1.973}, "Hirshfeld_charge_e": -0.32, "Hirshfeld_spin": 0.03}], "angles_degrees": {"Ge–Ti–N": [108, 109], "N–Ti–N": [109, 111, 112]}, "zero_point_energy_eV": 7.199, "atoms_Å": "Ti 0.000 0.000 0.000; Ge -0.028 -1.049 -2.466; H 0.800 -0.371 -3.621; H -1.402 -1.243 -3.209; H 0.533 -2.520 -2.579; C -2.106 2.155 0.008; N -0.708 1.819 -0.095; C 0.114 2.965 -0.395; H -2.505 2.607 -0.928; H -2.700 1.251 0.219; H -2.306 2.888 0.824; H 0.059 3.745 0.399; H 1.170 2.662 -0.491; H -0.179 3.461 -1.348; C -1.395 -2.519 0.971; N -1.176 -1.106 1.135; C -1.669 -0.626 2.400; H -0.921 -3.127 1.778; H -0.980 -2.864 0.008; H -2.477 -2.784 0.972; H -1.462 0.453 2.510; H -1.204 -1.144 3.272; H -2.771 -0.761 2.508; C 2.799 -1.050 0.395; N 1.857 0.005 0.667; C 2.304 0.871 1.726; H 3.012 -1.680 1.291; H 2.413 -1.717 -0.395; H 3.782 -0.663 0.040; H 3.254 1.398 1.475; H 2.492 0.326 2.681; H 1.547 1.647 1.934"}}], "notes_on_the_results": {"doubts": ["The singlet of Ti(NMe2)3⁻ lies too close to its triplet to be sure of its spin.", "The triplet of Ti(GeH3)(NMe2)2⁺ lies too close to its singlet to be sure of its spin."]}, "run_times": ["ωB97X-D3(BJ) relaxations of a neutral species, with its vibrations, and its single points in four functionals and with spin–orbit coupling, and its ions at that structure, its Hartree–Fock orbitals and its dipole in small fields, in PySCF, 2 runs (28 to 32 atoms): 2,725 to 3,115 s each on 16 vCPUs (AMD EPYC).", "search over the ions' shapes, conformers and spins, with the learned potential OrbMol-v2, 5 runs (4 to 32 atoms): 16 to 308 s each on 4 vCPUs (AMD EPYC).", "ωB97X-D3(BJ) relaxations of a cation, with its vibrations, and its single points in four functionals and with spin–orbit coupling, in PySCF, 2 runs (28 to 32 atoms): 1,935 to 4,678 s each on 16 vCPUs (AMD EPYC).", "ωB97X-D3(BJ) relaxations of an anion, with its vibrations, and its single points in four functionals and with spin–orbit coupling, in PySCF, 2 runs (28 to 32 atoms): 4,083 to 4,693 s each on 16 vCPUs (AMD EPYC).", "ωB97X-D3(BJ) relaxations of a neutral species, with its vibrations, and its single points in four functionals and with spin–orbit coupling, and its ions at that structure, its Hartree–Fock orbitals and its dipole in small fields, in PySCF, 2 runs (4 to 9 atoms): 92 to 333 s each on 4 vCPUs (AMD EPYC).", "ωB97X-D3(BJ) relaxations of a cation, with its vibrations, and its single points in four functionals and with spin–orbit coupling, in PySCF, 2 runs (4 to 9 atoms): 41 to 185 s each on 4 vCPUs (AMD EPYC, Intel Xeon).", "ωB97X-D3(BJ) relaxations of an anion, with its vibrations, and its single points in four functionals and with spin–orbit coupling, in PySCF, 2 runs (4 to 9 atoms): 52 to 236 s each on 4 vCPUs (AMD EPYC).", "search over shapes, conformers and spins, with the learned potential OrbMol-v2 (23 atoms): 61 s on 4 vCPUs (AMD EPYC).", "ωB97X-D3(BJ) relaxations of a neutral species, with its vibrations, and its single points in four functionals and with spin–orbit coupling, and its ions at that structure, its Hartree–Fock orbitals and its dipole in small fields, in PySCF (23 atoms): 3,262 s on 8 vCPUs (AMD EPYC).", "ωB97X-D3(BJ) relaxations of a cation, with its vibrations, and its single points in four functionals and with spin–orbit coupling, in PySCF (23 atoms): 3,267 s on 8 vCPUs (Intel Xeon).", "ωB97X-D3(BJ) relaxations of an anion, with its vibrations, and its single points in four functionals and with spin–orbit coupling, in PySCF (23 atoms): 4,956 s on 8 vCPUs (AMD EPYC)."]}